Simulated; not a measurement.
{"subject": "Segregation of S to the coincidence interface of Mo(110) with TiN(001)", "series": ["Guests at the coincidence interface of Mo(110) with TiN(001), in which the guest changes", "S at the interfaces of Mo (bcc), in which the other material or the faces that meet changes"], "method": "Plane-wave PAW r²SCAN, at a cutoff of 510 eV, with no spin–orbit coupling, zero-point energy or entropy. The periodic cell has 150 sites and one guest for every 0.84 nm² of the interface, 8.2 Å from its images. Its size is fixed, and its second interface, whose atoms are held, is 13.4 Å away across the Mo. The learned potential PET-MAD proposed forms at the interface from 70 starts. r²SCAN relaxed 6 of those forms, mostly the likeliest to be lowest. The perfect crystal, in a cell of 128 sites, was searched likewise. The starts had the guest both on sites and in holes, and an atom that it replaces goes to the perfect crystal. A guest beside a vacancy wasn't tried, and a large one may lie lower there. Nor was it tried on the sites of the TiN or inside that, where it may lie lower. Relaxations ran to 0.015 eV/Å, looser than the program's default, on 5 k-points with a Gaussian smearing of 0.25 eV. Each energy is a single point on 30 k-points, at a smearing of 0.15 eV, with a search for lower electronic states, extrapolated to no smearing. In those the program solves a few k-points and interpolates to the rest, which isn't its default, and the search's trials take a coarser mesh. The other cells' meshes are about as dense. The other methods are such single points on r²SCAN's lowest structures, scaled to their own volume of Mo: PBEsol (480 eV, lengths × 0.9932) and RPBE (480 eV, lengths × 1.008). Neighbours are an element's atoms up to 1.25 times as far as its nearest. A segregation energy is a form's energy less that of the guest's lowest form in the perfect crystal, so a negative one means that the interface binds it. Whether the guest would dissolve or precipitate isn't tested.", "known_errors": "In our tests on 6 cases at interfaces, twice the area moved the lowest segregation energy by 0.04 eV on average (8% of the mean size, and at most 0.11 eV), and the change in the work of separation by 0.07 eV on average (8% of the mean size, and at most 0.18 eV). Harder searches on other potentials found a form over 0.05 eV lower, in the bulk or at the interface, in none of 20 random cases, and on the faces in 4 of 20. None of those tests had a compound wire or SiO2. ", "lab_check": "Too few measurements could be compared to pass or fail our segregation energies at interfaces. Against the only one, a loosely measured enthalpy at Al's interface with Al₂O₃, r²SCAN bound the guest too weakly, by 57% of the measured size.", "clean_interface": {"method": "r²SCAN", "surface_cells_of_wire_and_partner": [12, 10], "angle_between_their_shortest_lattice_vectors_deg": 26.2, "wire_strain_percent": 0, "partner_principal_strains_percent": [-1.9, -4.1], "wire_thickness_A": 13.4, "partner_thickness_A": 8.8, "wire_atoms_in_a_full_layer": 12, "wire_atoms_added_at_the_interface": -2, "wires_outer_layers": [{"atoms": 10, "spacing_from_the_partners_first_layer_A": 2.15}], "pairs_across_the_interface": {"Mo-N": {"shortest_A": 2.19, "within_2.7_A": {"pairs_per_nm2": 11.9, "mean_A": 2.21}}, "Mo-Ti": {"shortest_A": 2.7, "within_3.77_A": {"pairs_per_nm2": 47.5, "mean_A": 2.96}}}, "parted_face": "The faces keep the interface's own arrangement or number of atoms, so they aren't both perfect.", "work_of_adhesion_against_a_perfect_face_J_m2": 2.2, "work_of_parting_one_layer_within_the_wire_J_m2": 5.0, "found_by": "learned potentials' searches over translations and the number of the wire's atoms, with the lowest forms relaxed in r²SCAN. The orientation and termination were chosen, and the interface was kept sharp."}, "in_the_perfect_crystal": [{"form": "in place of Mo", "r²SCAN": {"site_without_the_guest": {"neighbours": "14 Mo at a mean 2.91 Å", "Voronoi_volume_A3": 15.6}, "guest_to_neighbours_A": {"Mo": [2.55, 2.56, 2.58, 2.6, 2.84, 2.85, 2.88, 2.9, 2.96, 3.16, 3.18]}, "guest_Voronoi_volume_A3": 15.5, "largest_move_of_the_host_A": 0.04, "guest_Bader_charge_e": -1.05}}], "at_the_interface": [{"form": "interstitial, 1.6 Å from the plane", "such_places_per_nm2": 1.19, "r²SCAN": {"nearest_site_of_the_clean_cell_A": 2.14, "guest_to_neighbours_A": {"Mo": [2.37, 2.37, 2.39, 2.39, 2.47, 2.47, 2.84, 2.84], "Ti": [2.52]}, "guest_Voronoi_volume_A3": 12.2, "largest_move_of_the_host_A": 0.24, "guest_Bader_charge_e": -1.42, "segregation_energy_eV": -3.48}}, {"form": "interstitial, 1.6 Å from the plane", "such_places_per_nm2": 2.37, "r²SCAN": {"nearest_site_of_the_clean_cell_A": 1.96, "guest_to_neighbours_A": {"Mo": [2.34, 2.34, 2.37, 2.46, 2.48, 2.49, 2.66], "Ti": [2.53]}, "guest_Voronoi_volume_A3": 12.2, "largest_move_of_the_host_A": 0.4, "guest_Bader_charge_e": -1.41, "segregation_energy_eV": -3.16}}, {"form": "interstitial, 1.5 Å from the plane", "such_places_per_nm2": 1.19, "r²SCAN": {"nearest_site_of_the_clean_cell_A": 1.82, "guest_to_neighbours_A": {"Mo": [2.32, 2.32, 2.38, 2.38, 2.53, 2.53], "Ti": [2.43]}, "guest_Voronoi_volume_A3": 12.6, "largest_move_of_the_host_A": 0.51, "guest_Bader_charge_e": -1.36, "segregation_energy_eV": -2.81}}, {"form": "interstitial, 1.5 Å from the plane", "such_places_per_nm2": 2.37, "r²SCAN": {"nearest_site_of_the_clean_cell_A": 1.78, "guest_to_neighbours_A": {"Mo": [2.31, 2.31, 2.32, 2.48, 2.5, 2.52], "Ti": [2.44]}, "guest_Voronoi_volume_A3": 12.5, "largest_move_of_the_host_A": 0.54, "guest_Bader_charge_e": -1.35, "segregation_energy_eV": -2.53}}, {"form": "interstitial, 1.6 Å from the plane", "such_places_per_nm2": 2.37, "r²SCAN": {"nearest_site_of_the_clean_cell_A": 1.51, "guest_to_neighbours_A": {"Mo": [2.33, 2.36, 2.37, 2.41, 2.48, 2.52, 2.6], "Ti": [2.52]}, "guest_Voronoi_volume_A3": 12.2, "largest_move_of_the_host_A": 0.84, "guest_Bader_charge_e": -1.39, "segregation_energy_eV": -2.49}}, {"form": "in place of Mo, 1.5 Å from the plane", "such_places_per_nm2": 2.37, "r²SCAN": {"site_without_the_guest": {"neighbours": "1 N at a mean 2.22 Å, 7 Mo at a mean 2.87 Å and 4 Ti at a mean 2.95 Å", "Voronoi_volume_A3": 16.0}, "guest_off_that_site_A": 1.17, "guest_to_neighbours_A": {"Mo": [2.43, 2.43, 2.48, 2.48, 2.56, 2.6], "Ti": [2.46], "N": [3.05, 3.29, 3.41, 3.66]}, "guest_Voronoi_volume_A3": 14.9, "largest_move_of_the_host_A": 0.22, "guest_Bader_charge_e": -1.22, "segregation_energy_eV": -2.31}}], "lowest_form": {"segregation_energy_eV": {"r²SCAN": -3.48, "PBEsol": -3.35, "RPBE": -3.12}, "agreement": "The methods agree on the sign. In r²SCAN, PBEsol and RPBE the interface binds the guest. They span 0.36 eV, or 10% of the largest."}, "cohesion": {"method": "The cell is parted between its two materials by 13 Å of vacuum, with a dipole correction, and relaxed. The change in the work of separation is the guest's energy on the faces less that in its lowest form at the interface (Rice and Wang's measure), so a positive one strengthens it and a negative one embrittles it. This is ideal brittle parting, with no plasticity, and it matters only as far as the guest gathers there. r²SCAN relaxed 4 of the potential's forms on the faces. The two materials stay joined at the cell's second interface.", "lab_check": "This sort missed its lab check, of the sign of a guest's effect on adhesion. With the guest in the lowest form that counted on either face, r²SCAN (in some cases r²SCAN+rVV10) had the right sign in 12 of 13 cases where it lowers a measured adhesion, and in 6 of 11 where it raises one (3 of 11 before we found values on oxides' faces unsound, and stopped counting them). With the guest kept on the wire's face those were 9 of 13 and 9 of 11. Most of the measurements are loose, and a bare face can be far more reactive than a real one.", "doubts": ["Some of these results are doubtful; see the notes after them."], "with_the_guest_on_the_face_of_the_wire": {"form": "added, 0.5 Å beyond the outermost plane of the face of Mo", "r²SCAN": {"guest_to_neighbours_A": {"Mo": [2.46, 2.47, 2.51, 2.74]}, "largest_move_of_the_host_A": 0.17, "guest_Bader_charge_e": -1.04, "change_in_work_function_eV": 0.16, "segregation_energy_eV": -5.18}, "change_in_work_of_separation_eV_per_guest": {"r²SCAN": -1.7, "PBEsol": -1.26, "RPBE": -1.61}, "at_this_coverage": {"r²SCAN": {"J_m2": -0.32, "percent_of_the_clean_work": -10.9}}, "agreement": "The methods agree on the sign. In r²SCAN, PBEsol and RPBE it lowers the work of separation of the interface. They span 0.44 eV, or 26% of the largest."}, "with_the_guest_on_the_face_of_the_other_material": {"form": "added, 2.6 Å beyond the outermost plane of the face of TiN", "r²SCAN": {"guest_to_neighbours_A": {"Ti": [2.13]}, "largest_move_of_the_host_A": 0.66, "guest_Bader_charge_e": -0.91, "change_in_work_function_eV": 1.71, "segregation_energy_eV": -2.52}, "change_in_work_of_separation_eV_per_guest": {"r²SCAN": 0.96, "PBEsol": 1.9, "RPBE": 0.83}, "at_this_coverage": {"r²SCAN": {"J_m2": 0.18, "percent_of_the_clean_work": 6.1}}, "agreement": "The methods agree on the sign. In r²SCAN, PBEsol and RPBE it raises the work of this parting, which isn't the easiest. They span 1.07 eV, or 56% of the largest."}, "notes_on_the_results": {"doubts": ["So its faces are metastable, and the value of a guest that disturbs them is unsure by up to about 1.6 eV."]}}, "structure": {"about": "The lowest form at the interface, relaxed in r²SCAN, in Å, from the guest outwards. The interface is normal to z.", "cell": [[8.186, 0.0, 0.0], [1.819, 10.29, 0.0], [0.0, 0.0, 22.202]], "atoms": "S 0.00 0.00 0.00; Mo -0.32 2.25 0.64; Mo 0.32 -2.26 0.64; Mo 0.95 1.33 -1.74; Mo -0.95 -1.33 -1.75; Mo -2.42 -0.09 0.51; Mo 2.42 0.09 0.51; Ti 0.00 0.00 2.52; Mo -1.84 1.33 -1.70; Mo 1.84 -1.33 -1.70; N 2.06 0.00 2.69; N -2.06 -0.01 2.69; N -0.06 2.05 2.75; N 0.06 -2.06 2.75; Mo 0.00 0.00 -3.91; Ti 2.01 2.06 2.69; Ti -2.01 -2.07 2.69; Ti -2.11 2.08 2.71; Ti 2.11 -2.08 2.71; Mo -3.63 -1.26 -1.67; Mo 3.63 1.27 -1.67; Mo -0.02 -3.88 -1.62; Mo 0.02 3.89 -1.62; Mo 1.70 4.05 0.64; Mo -1.70 -4.06 0.64; Mo -0.91 2.59 -3.89; Mo 2.73 -0.01 -3.90; Mo 0.90 -2.59 -3.89; N 0.00 0.00 4.76; Mo -2.73 0.01 -3.90; Ti -4.09 0.00 2.68; Mo -4.28 -2.41 0.54; Mo 4.28 2.40 0.55; Mo 2.74 -3.82 -1.66; Ti -0.10 4.14 2.79; Ti 0.10 -4.14 2.79; Mo -1.98 4.54 0.66; Mo -2.75 3.83 -1.66; Mo 1.99 -4.54 0.66; Mo 1.82 2.58 -3.91; Mo -1.82 -2.58 -3.91; Mo -2.81 -3.88 -1.69; Mo 2.80 3.88 -1.69; Ti -2.05 -0.01 4.84; Ti 2.05 0.00 4.84; Ti -0.05 2.04 4.85; Ti 0.05 -2.04 4.85; N 4.05 2.07 2.74; N -4.05 -2.07 2.74; N 1.95 4.09 2.81; N -1.95 -4.10 2.80; N -2.13 4.14 2.83; N 2.13 -4.14 2.83; N 2.00 2.05 4.83; N -2.00 -2.06 4.83; N -2.09 2.05 4.87; N 2.09 -2.06 4.87; Mo 3.62 -2.57 -3.90; Mo -3.63 2.57 -3.90; Mo 0.91 1.29 -6.12; Mo -0.91 -1.29 -6.12; N -4.09 0.00 4.84; Ti 4.01 4.10 2.78; Ti -4.01 -4.11 2.78; N -0.09 4.11 4.91; N 0.09 -4.12 4.91; Mo -0.91 -5.14 -3.87; Mo 1.80 -1.28 -6.12; Mo -1.80 1.28 -6.12; Ti -4.05 -2.06 4.86; Ti 4.05 2.06 4.86; Ti 1.95 4.10 4.90; Ti -1.95 -4.10 4.90; Ti -2.13 4.12 4.92; Ti 2.13 -4.12 4.92; Ti 0.00 0.00 6.98; Mo 3.63 1.29 -6.10; Mo -3.63 -1.29 -6.10; Mo -0.01 -3.86 -6.11; Mo 0.01 3.86 -6.11; N -2.05 0.00 6.99; N 2.05 0.00 6.99; N -0.05 2.05 7.00; N 0.05 -2.05 6.99; Mo -3.63 -5.14 -3.89; Mo 3.63 5.14 -3.89; N 4.00 4.11 4.92; N -4.00 -4.12 4.92; Ti 2.01 2.04 7.00; Ti -2.01 -2.05 7.00; Ti -2.10 2.04 7.05; Ti 2.10 -2.05 7.05; Mo 2.73 -3.86 -6.10; Mo -2.73 3.86 -6.10; Mo 2.72 3.87 -6.11; Mo -2.72 -3.87 -6.11; Ti -4.09 0.00 7.02; Ti -0.10 4.11 7.07; Ti 0.10 -4.11 7.07; N 4.05 2.05 7.03; N -4.05 -2.05 7.03; N 1.96 4.11 7.05; N -1.96 -4.12 7.05; Mo 0.00 0.00 -8.40; N -2.14 4.11 7.08; N 2.14 -4.11 7.08; Mo 2.72 -0.04 -8.31; Mo -2.72 0.04 -8.31; Mo -0.91 2.60 -8.35; Mo 0.91 -2.60 -8.35; Mo -1.79 -2.57 -8.36; Mo 1.79 2.57 -8.37; N 0.00 0.00 8.99; Ti 4.01 4.10 7.06; Ti -4.01 -4.11 7.06; Ti -0.06 2.00 9.12; Ti 0.06 -2.01 9.12; Ti 2.08 0.06 9.17; Ti -2.08 -0.06 9.17; Mo 3.63 -2.55 -8.29; Mo -3.63 2.55 -8.29; N 2.00 2.06 9.05; N -2.00 -2.06 9.05; N -2.07 2.00 9.21; N 2.07 -2.01 9.21; Mo 0.91 5.14 -8.37; Mo 1.79 -5.14 -8.31; Mo -1.79 5.14 -8.31; N 4.09 0.00 9.17; N -0.08 4.09 9.25; N 0.08 -4.09 9.25; Ti 1.93 4.09 9.17; Ti -1.93 -4.09 9.17; Ti -2.10 4.15 9.22; Ti 2.10 -4.15 9.22; Ti 4.08 2.11 9.26; Ti -4.08 -2.11 9.26; Mo 0.94 1.28 -10.48; Mo -0.94 -1.28 -10.48; Mo -1.79 1.40 -10.64; Mo 1.79 -1.40 -10.64; N 4.00 4.11 9.25; N -4.00 -4.11 9.25; Mo 3.59 1.21 -10.44; Mo -3.59 -1.21 -10.44; Mo -2.79 3.85 -10.39; Mo 2.79 -3.85 -10.39; Mo 0.00 3.92 -10.75; Mo 0.01 -3.92 -10.75; Mo 2.80 3.85 -10.46; Mo -2.80 -3.85 -10.46"}, "run_times": ["relaxations with the learned potential PET-MAD, which propose the guest's sites, 3 runs (128 to 150 atoms): 98 to 429 s each on 16 vCPUs (AMD EPYC).", "r²SCAN relaxation, 16 runs (128 to 151 atoms): 151 to 1,927 s each on 8 vCPUs (AMD EPYC, Intel Xeon).", "r²SCAN single point, with a search for lower electronic states, in the DFT code, 2 runs (128 to 150 atoms): 35 to 75 s each on one H200.", "r²SCAN single point, with a search for lower electronic states, in the DFT code, 8 runs (128 to 151 atoms): 661 to 2,367 s each on 16 vCPUs (AMD EPYC, Intel Xeon).", "PBEsol stresses of the perfect crystal, for its lattice, in the DFT code (1 atoms): 5 s on 16 vCPUs (AMD EPYC).", "PBEsol single point, with a search for lower electronic states, in the DFT code, 2 runs (128 atoms): 269 to 333 s each on 16 vCPUs (AMD EPYC, Intel Xeon).", "RPBE stresses of the perfect crystal, for its lattice, in the DFT code (1 atoms): 4 s on 16 vCPUs (AMD EPYC).", "RPBE single point, with a search for lower electronic states, in the DFT code, 2 runs (128 atoms): 164 to 279 s each on 16 vCPUs (AMD EPYC, Intel Xeon).", "PBEsol single point, with a search for lower electronic states, in the DFT code, 4 runs (151 atoms): 25 to 49 s each on one H100.", "PBEsol single point, with a search for lower electronic states, in the DFT code, 2 runs (150 atoms): 24 to 35 s each on one H200.", "RPBE single point, with a search for lower electronic states, in the DFT code, 4 runs (151 atoms): 41 to 62 s each on one H100.", "RPBE single point, with a search for lower electronic states, in the DFT code, 2 runs (150 atoms): 24 to 41 s each on one H200.", "r²SCAN relaxation (150 atoms): 21 s on one H200.", "r²SCAN relaxation, 6 runs (150 to 151 atoms): 21 to 42 s each on one H100.", "r²SCAN single point, with a search for lower electronic states, in the DFT code, 3 runs (151 atoms): 74 to 89 s each on one H100."]}